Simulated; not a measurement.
{"formula": "ZnSnP2O7", "space_group": "P-1", "property": "band gap", "method": {"name": "HSE06, without phonons or spin–orbit coupling, but for the values that name the coupling", "program": "dft"}, "notes": ["HSE06's band edges were sought on its k-mesh, at points where the ground state's bands lie at or near their edges, and where its own levels pointed to a narrower gap. So a place that symmetry doesn't fix is usually taken from those bands, and is only rough.", "The change that spin–orbit coupling makes to the gap is from HSE06 made self-consistent with it.", "Coordinates of k are in the reciprocal axes of the conventional cell."], "caution": "The crystal's structure or ground state is in some doubt; see the notes after the results.", "structure": {"cell": {"a": 6.816, "b": 6.854, "c": 7.269, "alpha": 70.4, "beta": 85.64, "gamma": 73.87}, "sites": [["Zn", "2i", 0.2106, 0.4609, 0.0798], ["Sn", "2i", 0.268, 0.7786, 0.4065], ["P", "2i", 0.1834, 0.3092, 0.7083], ["P", "2i", 0.3653, 0.8359, 0.8269], ["O", "2i", 0.033, 0.28, 0.5862], ["O", "2i", 0.0809, 0.4106, 0.8653], ["O", "2i", 0.2146, 0.834, 0.6846], ["O", "2i", 0.318, 0.0767, 0.8363], ["O", "2i", 0.3329, 0.4303, 0.5905], ["O", "2i", 0.3338, 0.6959, 0.0335], ["O", "2i", 0.413, 0.2179, 0.2352]], "relaxed_in": "r²SCAN", "starting_structure": "a calculated one from the Materials Project"}, "values": {"band_gap_eV": 5.0, "gap_type": "indirect", "valence_top_at": "zone-boundary point k = (0.5, 0.5, 0.5)", "conduction_bottom_at": "near k = (0.14, 0.32, 0.13)", "least_direct_gap_eV": 5.07, "least_direct_gap_at": "zone-boundary point k = (0.5, 0.5, 0.5)", "band_gap_with_spin_orbit_eV": 4.98, "least_direct_gap_with_spin_orbit_eV": 5.04}, "ground_state": {"method": "r²SCAN", "program": "dft", "energy_above_hull_meV_per_atom": 39, "band_gap_eV": 4.13, "band_gap_with_spin_orbit_eV": 4.12, "magnetic_order": "none"}, "notes_on_the_results": {"notes": ["The remaining notes are on the crystal's structure and ground state.", "Another structure of this formula, one from the Materials Project in space group P2_1/c, lies 7 meV per atom below the crystal."], "on_the_method": {"known_error": "In our tests on crystals other than halides to which it gave 4 to 6 eV, HSE06 missed 14 measured band gaps by 0.4 eV on average, nearly always too narrow, and 28 edges of absorption by as much, either way."}}, "run_times": {"this_property": ["HSE06 single point with band energies, 2 runs (22 atoms): 18 s (12 k-points, bands at 2 k-points) and 28 s (18 k-points, bands at 9 k-points) on 16 vCPUs (AMD EPYC).", "HSE06+SOC single point with band energies (22 atoms, 12 k-points, bands at 2 k-points): 2.5 min on 16 vCPUs (AMD EPYC).", "Together these used 52 vCPU-minutes."]}}